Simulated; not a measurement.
{"property": "XPS core-level shifts at a defect", "host": "wurtzite GaN", "formula": "GaN", "space_group": "P6_3mc", "defect": "F on a site of N next to F on a site of N", "symbol": "F_N–F_N(0)", "charge": 0, "series": ["Core-level shifts of F in wurtzite GaN", "Core-level shifts of the host's atoms around a guest on a site of N next to F on a site of N in wurtzite GaN"], "method": "Every value is calculated by DFT, and not measured, in the plane-wave PAW program VASP 6.6.1. The cell has 156 sites, on a lattice from r²SCAN in our DFT code, with one mean-value k-point, a cutoff of 410 eV, a finer grid for the density than usual and the PAW files F, Ga_d_GW and N. The start is the lowest state of this charge in an earlier search of many sites, shapes and spins, in r²SCAN and HSE06. Its relaxation is in the meta-GGA r²SCAN, as a closed shell. That state's bonds, charges and core levels are used to choose at most three atoms, within 5.5 Å of the defect. On that structure, r²SCAN, the screened hybrid HSE06 and the GGA PBEsol give each one's binding energy as the difference of two total energies (ΔSCF), without and with a whole core hole. Its electron leaves the cell, the valence electrons relax, and the atoms and the other core electrons are held. The hole has no spin, and there is no spin–orbit coupling. Such an energy holds a constant of the PAW file, so only its shift is given, from a reference in the same supercell. Our own code aligns each cell with the perfect one by its far atoms' core levels, and takes out the potential of a charged defect's images, as Kumagai and Oba's point charges (Phys. Rev. B 89, 195205) in the crystal's calculated static permittivity. Bader charges are from critic2, with the smooth valence density summed in the whole density's basins, so they can differ from all-electron ones. The warm-ups start from neutral atoms' density, which in a charged cell draws a harmless warning from VASP's mixer (BRMIX).", "definitions": "A positive shift is to a higher binding energy. It's that between two peaks of one sample, with one Fermi level, in the limit of few defects. A defect that moves the Fermi level also moves all the peaks together, which isn't counted. A charged defect's own potential is counted, with no screening by free carriers or by a nearby defect of the other sign. The initial-state part is from the Kohn–Sham core level in the ground state, and the screening part is the rest, which is negative where the electrons screen the hole better than at the reference. The final state is the one that an SCF with a closed shell reached, and there are no satellites, widths or intensities. Few atoms lie beside a dilute defect, so a shift doesn't show that its peak could be seen. A small v is a vacancy.", "lab_check": "This method missed its lab check, whose mark was a mean miss of 25%. On 36 shifts of a host's atom with one or two known bonds changed, r²SCAN's mean miss was 0.63 eV, or 56% of the measured shifts' mean size (59% in HSE06 and 52% in PBEsol). Of the 34 that were measured at 0.3 eV or more, it gave 33 the right sign and 1 almost no shift, but it gave the smaller shift of Si–H in silicon the wrong sign. All are lines of O, C, Si, Ge or As, so no metal's line was checked, and none was measured at a lone defect in a bulk crystal. They are of the same bond at a surface, at an interface or in a film, where its strain, screening and charge differ. Our shift was too large in 13 of the 14 where our defect was charged (mostly O–H), and too small in 15 of the 22 where it was neutral. On 6 shifts between two forms of a guest, mostly in heavily doped or implanted samples, r²SCAN's mean miss was 2.55 eV (89%), with every sign right. Most of that miss is from two shifts in SiO₂ between forms of opposite charge, which it made about 2.5 times too large.", "known_error": "In our tests in r²SCAN, a cell about twice as large moved 35 shifts at 16 charged defects by a mean 0.02 eV (1.5% of their mean size) and at most 0.08, and 12 shifts at 6 neutral ones by a mean 0.04 eV (6%) and at most 0.15, at a deep defect in silicon. A cutoff of 600 eV with harder PAW files for the light elements moved 20 shifts by a mean 0.01 eV (0.7%). Like atoms' core levels in the perfect cells differ by up to 0.04 eV, and mostly by under 0.01, so a shift of under 0.1 eV means little. Searching 61 defects again, with three times the random moves, found a lower state at 7 of their 183 stable charges (4%).", "lines": [{"line": "F 1s", "atom": "F1", "which": "the defect's own F", "neighbours_in_r²SCAN": "3 Ga at 1.92 to 2.35 Å and 1 F at 2.46 Å", "Bader_charge_in_r²SCAN_e": -0.82, "against": "the line of F_N(+2) in the same crystal", "shift_eV": {"r²SCAN": -1.8, "HSE06": -1.88, "PBEsol": -1.68}, "agreement_between_methods": "The three methods agree on the sign. They span 0.20 eV, or 11% of their mean size.", "parts_in_r²SCAN_eV": {"initial_state": -2.13, "screening": 0.33}, "alignment_and_images_included_in_r²SCAN_eV": -0.65, "reference_sites_in_r²SCAN": [{"neighbours": "4 Ga at 2.19 to 2.28 Å", "Bader_charge_e": -0.83}]}, {"line": "F 1s", "atom": "F2", "which": "the defect's own F", "neighbours_in_r²SCAN": "2 Ga at 1.91 to 2.05 Å and 1 F at 2.46 Å", "Bader_charge_in_r²SCAN_e": -0.83, "against": "the line of F_N(+2) in the same crystal", "shift_eV": {"r²SCAN": -2.27, "HSE06": -2.35, "PBEsol": -2.15}, "agreement_between_methods": "The three methods agree on the sign. They span 0.20 eV, or 9% of their mean size.", "parts_in_r²SCAN_eV": {"initial_state": -2.44, "screening": 0.17}, "alignment_and_images_included_in_r²SCAN_eV": -0.65, "reference_sites_in_r²SCAN": [{"neighbours": "4 Ga at 2.19 to 2.28 Å", "Bader_charge_e": -0.83}]}, {"line": "Ga 2p", "atom": "Ga5", "which": "the Ga whose bonds the defect changes most, or one of several such, which is on or near a site of its own, 1.9 Å from the nearest part of the defect", "neighbours_in_r²SCAN": "1 F at 1.91 Å, 2 N at 1.95 Å and 1 Ga at 2.45 Å", "Bader_charge_in_r²SCAN_e": 1.06, "against": "the line of Ga in the perfect crystal", "shift_eV": {"r²SCAN": -0.22, "HSE06": -0.23, "PBEsol": -0.22}, "agreement_between_methods": "The three methods agree on the sign. They span 0.01 eV, or 4% of their mean size.", "parts_in_r²SCAN_eV": {"initial_state": -0.01, "screening": -0.21}, "alignment_and_images_included_in_r²SCAN_eV": 0.01, "reference_sites_in_r²SCAN": [{"neighbours": "4 N at 1.95 Å", "Bader_charge_e": 1.61}]}], "structure_in_r²SCAN": {"shape": "One F lies 0.95 Å from a 4-fold site of N, with 3 Ga at 1.92 to 2.35 Å and 1 F at 2.46 Å. One F lies between the sites, with 2 Ga at 1.91 to 2.05 Å and 1 F at 2.46 Å. A 4-fold site of N is empty, 3.75 Å from the F and 1.41 Å from the F. Those two atoms are 2.46 Å apart. Of the host's other atoms, these have drawn together: Ga–Ga from 3.18 to 2.45 Å.", "largest_force_eV_per_Å": 0.04, "triplet_above_the_closed_shell_at_this_structure_and_k_point_eV": 2.41, "nearest_and_most_shifted_atoms": {"columns": "atom, x, y and z (Å from the defect's middle), Bader charge (e), and initial-state shift (eV; F 1s, Ga 2p and N 1s) from its own site in the perfect crystal, or for one of the defect's own atoms from its reference", "rows": ["F1 1.264 -1.572 -0.424 -0.82 -2.13", "F2 -0.135 0.302 0.338 -0.83 -2.44", "Ga3 -2.568 2.150 0.563 +1.05 +0.04", "Ga4 -1.205 1.359 -1.696 +1.23 +0.30", "Ga5 -1.045 -1.264 0.946 +1.06 -0.01", "Ga6 0.499 -1.439 -2.184 +1.67 +0.54", "Ga7 2.286 -0.429 0.760 +1.68 +0.61", "Ga8 0.532 2.203 0.728 +1.57 +0.63", "Ga9 0.296 -3.308 0.823 +1.28 -0.06", "N10 2.155 1.342 0.060 -1.59 +0.09", "N11 3.758 -1.461 0.088 -1.60 -0.03", "N12 2.119 -0.514 -2.610 -1.60 -0.01", "N13 1.971 -4.189 0.128 -1.59 +0.05", "Ga14 3.663 -1.468 -1.875 +1.62 +0.08", "N15 -1.152 -0.630 2.787 -1.62 -0.22", "N16 0.441 -3.318 -2.539 -1.61 +0.15", "N17 -1.140 -0.501 -2.445 -1.59 +0.35", "N18 2.047 -0.592 2.657 -1.60 +0.36", "N19 -1.202 -4.350 0.072 -1.61 -0.27", "N20 0.474 -3.402 2.792 -1.61 -0.27"]}, "references": {"F_N(+2)": "One F lies on a 4-fold site of N, with 4 Ga at 2.19 to 2.28 Å."}, "primitive_cell_Å": ["3.1839 0.0000 0.0000", "-1.5920 2.7574 0.0000", "0.0000 0.0000 5.1846"], "supercell_matrix": [[3, -1, 1], [-2, -3, 2], [1, -2, -2]], "nearest_image_Å": 12.6}, "run_times": ["r²SCAN relaxation in VASP, with core levels and a triplet's single point, 2 runs (156 atoms): 1,129 to 2,806 s each on 16 vCPUs (AMD EPYC).", "r²SCAN relaxation of the perfect cell in VASP, with core levels (156 atoms): 701 s on 16 vCPUs (AMD EPYC).", "r²SCAN single point in VASP, and its Bader charges in critic2, 3 runs (156 atoms): 605 to 791 s each on 16 vCPUs (AMD EPYC).", "r²SCAN single points without a core hole and with each, in VASP, from a semilocal warm-up, 4 runs (156 atoms): 970 to 2,063 s each on 16 vCPUs (AMD EPYC, Intel Xeon).", "HSE06 single point without a core hole, in VASP, from a semilocal warm-up, 3 runs (156 atoms): 3,015 to 3,532 s each on 16 vCPUs (AMD EPYC).", "HSE06 single point with a core hole, in VASP, from a semilocal warm-up, 6 runs (156 atoms): 1,786 to 3,754 s each on 16 vCPUs (AMD EPYC, Intel Xeon).", "PBEsol single points without a core hole and with each, in VASP, from a semilocal warm-up, 4 runs (156 atoms): 486 to 1,613 s each on 16 vCPUs (AMD EPYC).", "PBEsol single point without a core hole, in VASP, from a semilocal warm-up (156 atoms): 181 s on 16 vCPUs (Intel Xeon)."]}